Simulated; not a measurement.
{"material": "amorphous Ti₀.₈Ho₀.₂O₁.₁₆N₀.₅ on 4H-SiC", "family": "amorphous insulators on GaN and silicon carbide", "design": {"channel": "4H-SiC", "host": "Ti", "guest": "Ho", "share": 0.2, "nitrogen": 0.3}, "what": "one periodic stack of amorphous Ti₀.₈Ho₀.₂O₁.₁₆N₀.₅ and 4H-SiC(0001), with two interfaces", "formula": "Ho8Ti30C120H24N22O51Si120", "method": "Quenched from the melt with the learned potential PET-MAD, and partly relaxed in r²SCAN (our DFT code) with the channel's inner planes held. The barriers use this stack's line-up, HSE06 edges for the channel, and dielectric-dependent PBE0 edges for the vibrating glass. The channel is two mirrored halves, whose backs are capped with hydrogen and face each other across a gap.", "check_against_measurements": {"summary": "Barriers for holes were compared with 18 photoemission values from three groups, mostly of simple oxides on GaN. A change of insulator within one group's values was 0.63 eV off, against 1.03 eV for predicting no change, but among the metal oxides alone it was hardly better than predicting no change. Barriers for electrons failed the same check (1.6 eV off, no better than no change), and oxynitrides, the interface's own dipole and the other properties are unchecked.", "properties": {"barrier for holes": {"bar": "missed, with an error in a change of 0.63 eV, where 0.5 was allowed and predicting no change gives 1.03", "least_change_taken_as_resolved": "0.65 eV"}}, "failed": {"barrier for electrons": "an error in a change of 1.63 eV, against a bar of 0.50 and 1.60 for predicting no change"}}, "known_limit": "Against 12 measured cases on GaN and SiC, ten of this method's conduction edges were within about 0.8 eV, as often high as low. MgO's was about 3 eV too low, and that of an oxide of Al and Ti 1.5 eV too high. So a change in the barrier for electrons between insulators was no better than predicting none. Where our DFT code holds a lanthanide's 4f shell in the core, it uses pslibrary's PAW files with an added f projector. That projector was set by agreement with VASP, so a repeat in VASP isn't wholly independent.", "caveats": ["The learned potential treated Ho as Y. DFT has Ho with its 4f shell in the core, so the edges leave out any 4f levels.", "By our own rule, a cell is partly crystallised if its cations' strongest Bragg peak is over half a perfect crystal's. Glassy ones have 0.15 to 0.4 of it, and some lie between.", "The hybrid's gaps of these glasses can miss those of real films by about 2 eV either way. Silica's is 9.9 eV against a measured 8.9 (Afanas'ev and Stesmans, 2000), and MgO's barriers on GaN are 2.3 eV for holes and 0.1 for electrons, against a measured 1.2 and 2.8 (Supardan and colleagues, 2019)."], "quench_ps": 13.8, "partly_crystallised": false, "strongest_bragg_peak_of_the_cations": 0.346, "barriers_ev": {"electrons": -0.703, "holes": 0.935}, "r2scan_gap_at_one_k_point_ev": 1.52, "largest_force_left_ev_angstrom": 0.228, "structure_from_learned_potential": {"lattice_angstrom": [[9.228, 5.328, 0.0], [-9.228, 5.328, 0.0], [0.0, 0.0, 43.447]], "sites_fractional": [["Si", 0.0022, 0.5024, 0.6312], ["Si", 0.1664, 0.8318, 0.6315], ["Si", 0.9978, 0.0005, 0.6298], ["Si", 0.1657, 0.3341, 0.6304], ["Si", 0.3343, 0.669, 0.6298], ["Si", 0.3295, 0.167, 0.6319], ["Si", 0.4975, 0.4975, 0.6311], ["Si", 0.6636, 0.8299, 0.6322], ["Si", 0.5034, 0.0001, 0.6315], ["Si", 0.6607, 0.3307, 0.6309], ["Si", 0.8304, 0.665, 0.6305], ["Si", 0.8329, 0.1721, 0.6312], ["C", 0.1664, 0.6672, 0.6158], ["C", 0.3337, 0.0008, 0.6181], ["C", 0.1652, 0.1675, 0.616], ["C", 0.3323, 0.4998, 0.6163], ["C", 0.5008, 0.8339, 0.616], ["C", 0.4959, 0.3317, 0.6161], ["C", 0.6643, 0.665, 0.6161], ["C", 0.8299, 0.0006, 0.6176], ["C", 0.666, 0.1675, 0.6159], ["C", 0.8324, 0.4984, 0.6174], ["C", 0.9992, 0.8328, 0.617], ["C", 0.0007, 0.3354, 0.6163], ["Si", 0.1665, 0.6668, 0.5727], ["Si", 0.3336, 0.0003, 0.5736], ["Si", 0.1668, 0.1672, 0.5727], ["Si", 0.3333, 0.4999, 0.5728], ["Si", 0.5004, 0.8336, 0.5729], ["Si", 0.4991, 0.3329, 0.5729], ["Si", 0.6659, 0.6663, 0.573], ["Si", 0.832, 1.0, 0.5734], ["Si", 0.6664, 0.1666, 0.5729], ["Si", 0.8331, 0.4995, 0.5733], ["Si", 0.9999, 0.8331, 0.5731], ["Si", 0.0002, 0.3338, 0.5728], ["C", 0.1667, 0.5, 0.5584], ["C", 0.3333, 0.8333, 0.5584], ["C", 0.1667, 1.0, 0.5584], ["C", 0.3333, 0.3333, 0.5584], ["C", 0.5, 0.6667, 0.5584], ["C", 0.5, 0.1667, 0.5584], ["C", 0.6667, 0.5, 0.5584], ["C", 0.8333, 0.8333, 0.5584], ["C", 0.6667, 1.0, 0.5584], ["C", 0.8333, 0.3333, 0.5584], ["C", 0.0, 0.6667, 0.5584], ["C", 0.0, 0.1667, 0.5584], ["Si", 0.1667, 0.5, 0.5148], ["Si", 0.3333, 0.8333, 0.5148], ["Si", 0.1667, 1.0, 0.5148], ["Si", 0.3333, 0.3333, 0.5148], ["Si", 0.5, 0.6667, 0.5148], ["Si", 0.5, 0.1667, 0.5148], ["Si", 0.6667, 0.5, 0.5148], ["Si", 0.8333, 0.8333, 0.5148], ["Si", 0.6667, 1.0, 0.5148], ["Si", 0.8333, 0.3333, 0.5148], ["Si", 0.0, 0.6667, 0.5148], ["Si", 0.0, 0.1667, 0.5148], ["C", 0.1667, 0.6667, 0.5003], ["C", 0.3333, 0.0, 0.5003], ["C", 0.1667, 0.1667, 0.5003], ["C", 0.3333, 0.5, 0.5003], ["C", 0.5, 0.8333, 0.5003], ["C", 0.5, 0.3333, 0.5003], ["C", 0.6667, 0.6667, 0.5003], ["C", 0.8333, 0.0, 0.5003], ["C", 0.6667, 0.1667, 0.5003], ["C", 0.8333, 0.5, 0.5003], ["C", 0.0, 0.8333, 0.5003], ["C", 0.0, 0.3333, 0.5003], ["Si", 0.1667, 0.6667, 0.4569], ["Si", 0.3333, 0.0, 0.4569], ["Si", 0.1667, 0.1667, 0.4569], ["Si", 0.3333, 0.5, 0.4569], ["Si", 0.5, 0.8333, 0.4569], ["Si", 0.5, 0.3333, 0.4569], ["Si", 0.6667, 0.6667, 0.4569], ["Si", 0.8333, 0.0, 0.4569], ["Si", 0.6667, 0.1667, 0.4569], ["Si", 0.8333, 0.5, 0.4569], ["Si", 0.0, 0.8333, 0.4569], ["Si", 0.0, 0.3333, 0.4569], ["C", 1.0, 0.5, 0.4425], ["C", 0.1667, 0.8333, 0.4425], ["C", 0.0, 0.0, 0.4425], ["C", 0.1667, 0.3333, 0.4425], ["C", 0.3333, 0.6667, 0.4425], ["C", 0.3333, 0.1667, 0.4425], ["C", 0.5, 0.5, 0.4425], ["C", 0.6667, 0.8333, 0.4425], ["C", 0.5, 1.0, 0.4425], ["C", 0.6667, 0.3333, 0.4425], ["C", 0.8333, 0.6667, 0.4425], ["C", 0.8333, 0.1667, 0.4425], ["Si", 1.0, 0.5, 0.3989], ["Si", 0.1667, 0.8333, 0.3989], ["Si", 0.0, 0.0, 0.3989], ["Si", 0.1667, 0.3333, 0.3989], ["Si", 0.3333, 0.6667, 0.3989], ["Si", 0.3333, 0.1667, 0.3989], ["Si", 0.5, 0.5, 0.3989], ["Si", 0.6667, 0.8333, 0.3989], ["Si", 0.5, 1.0, 0.3989], ["Si", 0.6667, 0.3333, 0.3989], ["Si", 0.8333, 0.6667, 0.3989], ["Si", 0.8333, 0.1667, 0.3989], ["C", 0.1667, 0.6667, 0.3844], ["C", 0.3333, 0.0, 0.3844], ["C", 0.1667, 0.1667, 0.3844], ["C", 0.3333, 0.5, 0.3844], ["C", 0.5, 0.8333, 0.3844], ["C", 0.5, 0.3333, 0.3844], ["C", 0.6667, 0.6667, 0.3844], ["C", 0.8333, 0.0, 0.3844], ["C", 0.6667, 0.1667, 0.3844], ["C", 0.8333, 0.5, 0.3844], ["C", 0.0, 0.8333, 0.3844], ["C", 0.0, 0.3333, 0.3844], ["H", 0.1667, 0.6667, 0.3598], ["H", 0.3333, 0.0, 0.3598], ["H", 0.1667, 0.1667, 0.3598], ["H", 0.3333, 0.5, 0.3598], ["H", 0.5, 0.8333, 0.3598], ["H", 0.5, 0.3333, 0.3598], ["H", 0.6667, 0.6667, 0.3598], ["H", 0.8333, 0.0, 0.3598], ["H", 0.6667, 0.1667, 0.3598], ["H", 0.8333, 0.5, 0.3598], ["H", 0.0, 0.8333, 0.3598], ["H", 0.0, 0.3333, 0.3598], ["Si", 0.0021, 0.5014, 0.0019], ["Si", 0.1669, 0.8358, 0.9993], ["Si", 0.0026, 0.0051, 0.0016], ["Si", 0.1705, 0.3365, 0.9995], ["Si", 0.334, 0.6681, 0.9993], ["Si", 0.3358, 0.1717, 0.0], ["Si", 0.5053, 0.5048, 0.9997], ["Si", 0.6694, 0.8366, 0.9992], ["Si", 0.498, 0.999, 0.999], ["Si", 0.6667, 0.3361, 0.0014], ["Si", 0.8355, 0.6717, 0.9985], ["Si", 0.8324, 0.1672, 0.9996], ["C", 0.1681, 0.6692, 0.0145], ["C", 0.3334, 0.0025, 0.014], ["C", 0.1688, 0.1702, 0.0148], ["C", 0.3365, 0.503, 0.0137], ["C", 0.5009, 0.8342, 0.014], ["C", 0.502, 0.337, 0.0151], ["C", 0.67, 0.6701, 0.0143], ["C", 0.8351, 0.0033, 0.0146], ["C", 0.6661, 0.1678, 0.0137], ["C", 0.835, 0.5039, 0.0143], ["C", 0.0008, 0.8362, 0.014], ["C", 0.0012, 0.3337, 0.0142], ["Si", 0.1673, 0.6675, 0.058], ["Si", 0.3333, 0.0003, 0.0576], ["Si", 0.167, 0.1673, 0.0581], ["Si", 0.3342, 0.5008, 0.0576], ["Si", 0.5, 0.8332, 0.0575], ["Si", 0.5003, 0.334, 0.0582], ["Si", 0.6673, 0.6672, 0.0577], ["Si", 0.8334, 0.0005, 0.058], ["Si", 0.6662, 0.1665, 0.0577], ["Si", 0.8334, 0.501, 0.058], ["Si", 0.9999, 0.8336, 0.0578], ["Si", 0.0002, 0.333, 0.0579], ["C", 0.1667, 0.5, 0.0723], ["C", 0.3333, 0.8333, 0.0723], ["C", 0.1667, 1.0, 0.0723], ["C", 0.3333, 0.3333, 0.0723], ["C", 0.5, 0.6667, 0.0723], ["C", 0.5, 0.1667, 0.0723], ["C", 0.6667, 0.5, 0.0723], ["C", 0.8333, 0.8333, 0.0723], ["C", 0.6667, 1.0, 0.0723], ["C", 0.8333, 0.3333, 0.0723], ["C", 0.0, 0.6667, 0.0723], ["C", 0.0, 0.1667, 0.0723], ["Si", 0.1667, 0.5, 0.1159], ["Si", 0.3333, 0.8333, 0.1159], ["Si", 0.1667, 1.0, 0.1159], ["Si", 0.3333, 0.3333, 0.1159], ["Si", 0.5, 0.6667, 0.1159], ["Si", 0.5, 0.1667, 0.1159], ["Si", 0.6667, 0.5, 0.1159], ["Si", 0.8333, 0.8333, 0.1159], ["Si", 0.6667, 1.0, 0.1159], ["Si", 0.8333, 0.3333, 0.1159], ["Si", 0.0, 0.6667, 0.1159], ["Si", 0.0, 0.1667, 0.1159], ["C", 0.1667, 0.6667, 0.1304], ["C", 0.3333, 0.0, 0.1304], ["C", 0.1667, 0.1667, 0.1304], ["C", 0.3333, 0.5, 0.1304], ["C", 0.5, 0.8333, 0.1304], ["C", 0.5, 0.3333, 0.1304], ["C", 0.6667, 0.6667, 0.1304], ["C", 0.8333, 0.0, 0.1304], ["C", 0.6667, 0.1667, 0.1304], ["C", 0.8333, 0.5, 0.1304], ["C", 0.0, 0.8333, 0.1304], ["C", 0.0, 0.3333, 0.1304], ["Si", 0.1667, 0.6667, 0.1739], ["Si", 0.3333, 0.0, 0.1739], ["Si", 0.1667, 0.1667, 0.1739], ["Si", 0.3333, 0.5, 0.1739], ["Si", 0.5, 0.8333, 0.1739], ["Si", 0.5, 0.3333, 0.1739], ["Si", 0.6667, 0.6667, 0.1739], ["Si", 0.8333, 0.0, 0.1739], ["Si", 0.6667, 0.1667, 0.1739], ["Si", 0.8333, 0.5, 0.1739], ["Si", 0.0, 0.8333, 0.1739], ["Si", 0.0, 0.3333, 0.1739], ["C", 1.0, 0.5, 0.1882], ["C", 0.1667, 0.8333, 0.1882], ["C", 0.0, 0.0, 0.1882], ["C", 0.1667, 0.3333, 0.1882], ["C", 0.3333, 0.6667, 0.1882], ["C", 0.3333, 0.1667, 0.1882], ["C", 0.5, 0.5, 0.1882], ["C", 0.6667, 0.8333, 0.1882], ["C", 0.5, 1.0, 0.1882], ["C", 0.6667, 0.3333, 0.1882], ["C", 0.8333, 0.6667, 0.1882], ["C", 0.8333, 0.1667, 0.1882], ["Si", 1.0, 0.5, 0.2318], ["Si", 0.1667, 0.8333, 0.2318], ["Si", 0.0, 0.0, 0.2318], ["Si", 0.1667, 0.3333, 0.2318], ["Si", 0.3333, 0.6667, 0.2318], ["Si", 0.3333, 0.1667, 0.2318], ["Si", 0.5, 0.5, 0.2318], ["Si", 0.6667, 0.8333, 0.2318], ["Si", 0.5, 1.0, 0.2318], ["Si", 0.6667, 0.3333, 0.2318], ["Si", 0.8333, 0.6667, 0.2318], ["Si", 0.8333, 0.1667, 0.2318], ["C", 0.1667, 0.6667, 0.2463], ["C", 0.3333, 0.0, 0.2463], ["C", 0.1667, 0.1667, 0.2463], ["C", 0.3333, 0.5, 0.2463], ["C", 0.5, 0.8333, 0.2463], ["C", 0.5, 0.3333, 0.2463], ["C", 0.6667, 0.6667, 0.2463], ["C", 0.8333, 0.0, 0.2463], ["C", 0.6667, 0.1667, 0.2463], ["C", 0.8333, 0.5, 0.2463], ["C", 0.0, 0.8333, 0.2463], ["C", 0.0, 0.3333, 0.2463], ["H", 0.1667, 0.6667, 0.271], ["H", 0.3333, 0.0, 0.271], ["H", 0.1667, 0.1667, 0.271], ["H", 0.3333, 0.5, 0.271], ["H", 0.5, 0.8333, 0.271], ["H", 0.5, 0.3333, 0.271], ["H", 0.6667, 0.6667, 0.271], ["H", 0.8333, 0.0, 0.271], ["H", 0.6667, 0.1667, 0.271], ["H", 0.8333, 0.5, 0.271], ["H", 0.0, 0.8333, 0.271], ["H", 0.0, 0.3333, 0.271], ["Ti", 0.1237, 0.1306, 0.697], ["O", 0.8163, 0.66, 0.6682], ["O", 0.4491, 0.4148, 0.8469], ["O", 0.1653, 0.8151, 0.669], ["O", 0.8251, 0.1575, 0.9618], ["Ti", 0.489, 0.3164, 0.6968], ["Ti", 0.4442, 0.502, 0.8839], ["N", 0.8443, 0.6722, 0.9577], ["O", 0.2792, 0.5026, 0.88], ["O", 0.099, 0.5539, 0.8444], ["O", 0.6275, 0.5052, 0.9084], ["O", 0.8476, 0.8578, 0.9122], ["Ti", 0.8587, 0.0448, 0.9323], ["O", 0.3496, 0.3274, 0.9093], ["O", 0.0031, 0.1989, 0.7184], ["O", 0.2942, 0.2656, 0.7227], ["Ti", 0.0502, 0.6614, 0.7728], ["O", 0.8044, 0.3142, 0.842], ["O", 0.4548, 0.9572, 0.8326], ["O", 0.7075, 0.0037, 0.8275], ["O", 0.1793, 0.7962, 0.8018], ["O", 0.603, 0.476, 0.7241], ["Ti", 0.6789, 0.7023, 0.9346], ["Ti", 0.8914, 0.8723, 0.7576], ["N", 0.2738, 0.0722, 0.8264], ["Ti", 0.003, 0.3605, 0.6987], ["O", 0.478, 0.648, 0.7218], ["O", 0.7216, 0.0313, 0.9037], ["O", 0.1735, 0.3382, 0.962], ["O", 0.956, 0.7784, 0.7809], ["O", 0.3468, 0.8016, 0.7209], ["Ti", 0.4947, 0.333, 0.9376], ["Ti", 0.6365, 0.1458, 0.8237], ["Ti", 0.5316, 0.8603, 0.6965], ["O", 0.0681, 0.001, 0.7273], ["Ti", 0.422, 0.2497, 0.8168], ["O", 0.1657, 0.3386, 0.6694], ["Ti", 0.6623, 0.1779, 0.6943], ["N", 0.1555, 0.0122, 0.9113], ["O", 0.6735, 0.0149, 0.7234], ["Ho", 0.294, 0.4714, 0.8181], ["N", 0.529, 0.9984, 0.6707], ["Ho", 0.706, 0.421, 0.872], ["N", 0.7183, 0.8202, 0.7795], ["N", 0.3459, 0.1997, 0.9613], ["Ho", 0.1073, 0.4389, 0.9241], ["N", 0.6853, 0.8374, 0.9604], ["O", 0.3076, 0.3025, 0.789], ["Ho", 0.3418, 0.0591, 0.877], ["Ho", 0.6863, 0.3583, 0.7589], ["Ho", 0.0405, 0.8613, 0.8298], ["N", 0.6332, 0.3113, 0.6699], ["Ti", 0.5781, 0.065, 0.9235], ["O", 0.5383, 0.2009, 0.7219], ["Ti", 0.2111, 0.1569, 0.7591], ["O", 0.885, 0.6421, 0.8554], ["N", 0.4827, 0.9802, 0.96], ["O", 0.9933, 0.4916, 0.9635], ["N", 0.5043, 0.7116, 0.8382], ["Ho", 0.7211, 0.874, 0.8685], ["O", 0.4289, 0.8459, 0.7771], ["Ti", 0.1794, 0.182, 0.9311], ["Ti", 0.8373, 0.1534, 0.7449], ["Ti", 0.3533, 0.9667, 0.7955], ["O", 0.5482, 0.2193, 0.9105], ["Ti", 0.1771, 0.6916, 0.6973], ["O", 0.8408, 0.2053, 0.6685], ["O", 0.063, 0.6804, 0.7318], ["N", 0.0219, 0.193, 0.9147], ["O", 0.554, 0.6955, 0.9003], ["N", 0.4916, 0.4884, 0.6713], ["Ti", 0.5635, 0.8235, 0.8033], ["O", 0.2791, 0.0408, 0.7641], ["N", 0.8381, 0.3086, 0.7244], ["O", 0.6228, 0.5003, 0.7842], ["O", 0.0123, 0.0145, 0.9623], ["N", 0.9001, 0.4796, 0.9049], ["O", 0.1679, 0.8243, 0.8658], ["O", 0.9231, 0.9719, 0.8406], ["Ti", 0.0281, 0.8736, 0.9365], ["N", 0.1632, 0.8363, 0.9596], ["Ti", 0.0335, 0.6282, 0.8739], ["O", 0.0195, 0.5106, 0.6694], ["Ti", 0.3103, 0.8147, 0.9388], ["O", 0.5263, 0.512, 0.9618], ["N", 0.8193, 0.2057, 0.7866], ["Ti", 0.9163, 0.1031, 0.8114], ["O", 0.0062, 0.0131, 0.6671], ["O", 0.5399, 0.2255, 0.8499], ["N", 0.337, 0.6719, 0.6695], ["O", 0.4383, 0.6103, 0.779], ["N", 0.6539, 0.8092, 0.672], ["Ho", 0.3441, 0.7476, 0.8659], ["Ti", 0.3259, 0.6587, 0.7519], ["O", 0.6707, 0.348, 0.9626], ["Ti", 0.6055, 0.6201, 0.7594], ["N", 0.1811, 0.5119, 0.718], ["Ti", 0.3329, 0.5212, 0.6914], ["O", 0.9995, 0.0751, 0.7749], ["O", 0.8958, 0.4962, 0.7859], ["N", 0.4245, 0.9247, 0.9022], ["O", 0.3176, 0.6644, 0.9614], ["N", 0.0537, 0.2878, 0.8222], ["O", 0.1739, 0.5674, 0.7797], ["Ti", 0.8424, 0.5013, 0.9431], ["O", 0.7737, 0.7396, 0.7285], ["Ti", 0.9524, 0.3836, 0.8138], ["Ti", 0.6723, 0.6552, 0.6911], ["O", 0.1864, 0.6647, 0.9076], ["O", 0.3144, 0.174, 0.67], ["N", 0.5332, 0.1787, 0.7927]]}, "structure_after_r2scan": {"lattice_angstrom": [[9.228, 5.328, 0.0], [-9.228, 5.328, 0.0], [0.0, 0.0, 43.447]], "sites_fractional": [["Si", 0.0019, 0.5017, 0.6312], ["Si", 0.1656, 0.8307, 0.6314], ["Si", 0.9975, 0.9993, 0.6296], ["Si", 0.1646, 0.332, 0.6303], ["Si", 0.3336, 0.6688, 0.6297], ["Si", 0.3287, 0.1653, 0.6315], ["Si", 0.4976, 0.4957, 0.631], ["Si", 0.6638, 0.8288, 0.6321], ["Si", 0.5034, 0.9989, 0.6316], ["Si", 0.6604, 0.3293, 0.6309], ["Si", 0.83, 0.6642, 0.6306], ["Si", 0.8332, 0.1716, 0.631], ["C", 0.1657, 0.6665, 0.6158], ["C", 0.3333, 0.9995, 0.6182], ["C", 0.1647, 0.1662, 0.6159], ["C", 0.3319, 0.4989, 0.6166], ["C", 0.5007, 0.8329, 0.616], ["C", 0.4956, 0.3302, 0.616], ["C", 0.6643, 0.6639, 0.616], ["C", 0.8299, 0.0002, 0.6176], ["C", 0.666, 0.1665, 0.6159], ["C", 0.8323, 0.4977, 0.6175], ["C", 0.9987, 0.8317, 0.617], ["C", 0.0006, 0.3348, 0.6163], ["Si", 0.1664, 0.6665, 0.5727], ["Si", 0.3336, 0.0, 0.5736], ["Si", 0.1667, 0.167, 0.5727], ["Si", 0.3332, 0.4997, 0.5729], ["Si", 0.5004, 0.8334, 0.5728], ["Si", 0.499, 0.3327, 0.5728], ["Si", 0.6658, 0.6661, 0.5729], ["Si", 0.8319, 0.9998, 0.5734], ["Si", 0.6664, 0.1664, 0.5728], ["Si", 0.8331, 0.4993, 0.5733], ["Si", 0.9998, 0.8327, 0.5731], ["Si", 0.0001, 0.3337, 0.5728], ["C", 0.1667, 0.5, 0.5584], ["C", 0.3333, 0.8333, 0.5584], ["C", 0.1667, 1.0, 0.5584], ["C", 0.3333, 0.3333, 0.5584], ["C", 0.5, 0.6667, 0.5584], ["C", 0.5, 0.1667, 0.5584], ["C", 0.6667, 0.5, 0.5584], ["C", 0.8333, 0.8333, 0.5584], ["C", 0.6667, 1.0, 0.5584], ["C", 0.8333, 0.3333, 0.5584], ["C", 0.0, 0.6667, 0.5584], ["C", 0.0, 0.1667, 0.5584], ["Si", 0.1667, 0.5, 0.5148], ["Si", 0.3333, 0.8333, 0.5148], ["Si", 0.1667, 1.0, 0.5148], ["Si", 0.3333, 0.3333, 0.5148], ["Si", 0.5, 0.6667, 0.5148], ["Si", 0.5, 0.1667, 0.5148], ["Si", 0.6667, 0.5, 0.5148], ["Si", 0.8333, 0.8333, 0.5148], ["Si", 0.6667, 1.0, 0.5148], ["Si", 0.8333, 0.3333, 0.5148], ["Si", 0.0, 0.6667, 0.5148], ["Si", 0.0, 0.1667, 0.5148], ["C", 0.1667, 0.6667, 0.5003], ["C", 0.3333, 0.0, 0.5003], ["C", 0.1667, 0.1667, 0.5003], ["C", 0.3333, 0.5, 0.5003], ["C", 0.5, 0.8333, 0.5003], ["C", 0.5, 0.3333, 0.5003], ["C", 0.6667, 0.6667, 0.5003], ["C", 0.8333, 0.0, 0.5003], ["C", 0.6667, 0.1667, 0.5003], ["C", 0.8333, 0.5, 0.5003], ["C", 0.0, 0.8333, 0.5003], ["C", 0.0, 0.3333, 0.5003], ["Si", 0.1667, 0.6667, 0.4569], ["Si", 0.3333, 0.0, 0.4569], ["Si", 0.1667, 0.1667, 0.4569], ["Si", 0.3333, 0.5, 0.4569], ["Si", 0.5, 0.8333, 0.4569], ["Si", 0.5, 0.3333, 0.4569], ["Si", 0.6667, 0.6667, 0.4569], ["Si", 0.8333, 0.0, 0.4569], ["Si", 0.6667, 0.1667, 0.4569], ["Si", 0.8333, 0.5, 0.4569], ["Si", 0.0, 0.8333, 0.4569], ["Si", 0.0, 0.3333, 0.4569], ["C", 1.0, 0.5, 0.4425], ["C", 0.1667, 0.8333, 0.4425], ["C", 0.0, 0.0, 0.4425], ["C", 0.1667, 0.3333, 0.4425], ["C", 0.3333, 0.6667, 0.4425], ["C", 0.3333, 0.1667, 0.4425], ["C", 0.5, 0.5, 0.4425], ["C", 0.6667, 0.8333, 0.4425], ["C", 0.5, 1.0, 0.4425], ["C", 0.6667, 0.3333, 0.4425], ["C", 0.8333, 0.6667, 0.4425], ["C", 0.8333, 0.1667, 0.4425], ["Si", 1.0, 0.5, 0.3989], ["Si", 0.1667, 0.8333, 0.3989], ["Si", 0.0, 0.0, 0.3989], ["Si", 0.1667, 0.3333, 0.3989], ["Si", 0.3333, 0.6667, 0.3989], ["Si", 0.3333, 0.1667, 0.3989], ["Si", 0.5, 0.5, 0.3989], ["Si", 0.6667, 0.8333, 0.3989], ["Si", 0.5, 1.0, 0.3989], ["Si", 0.6667, 0.3333, 0.3989], ["Si", 0.8333, 0.6667, 0.3989], ["Si", 0.8333, 0.1667, 0.3989], ["C", 0.1667, 0.6667, 0.3844], ["C", 0.3333, 0.0, 0.3844], ["C", 0.1667, 0.1667, 0.3844], ["C", 0.3333, 0.5, 0.3844], ["C", 0.5, 0.8333, 0.3844], ["C", 0.5, 0.3333, 0.3844], ["C", 0.6667, 0.6667, 0.3844], ["C", 0.8333, 0.0, 0.3844], ["C", 0.6667, 0.1667, 0.3844], ["C", 0.8333, 0.5, 0.3844], ["C", 0.0, 0.8333, 0.3844], ["C", 0.0, 0.3333, 0.3844], ["H", 0.1667, 0.6667, 0.3598], ["H", 0.3333, 0.0, 0.3598], ["H", 0.1667, 0.1667, 0.3598], ["H", 0.3333, 0.5, 0.3598], ["H", 0.5, 0.8333, 0.3598], ["H", 0.5, 0.3333, 0.3598], ["H", 0.6667, 0.6667, 0.3598], ["H", 0.8333, 0.0, 0.3598], ["H", 0.6667, 0.1667, 0.3598], ["H", 0.8333, 0.5, 0.3598], ["H", 0.0, 0.8333, 0.3598], ["H", 0.0, 0.3333, 0.3598], ["Si", 0.9992, 0.4984, 0.0011], ["Si", 0.1665, 0.8337, 0.9995], ["Si", 0.0029, 0.004, 0.0014], ["Si", 0.1694, 0.3347, 0.9994], ["Si", 0.3318, 0.6652, 0.9993], ["Si", 0.3354, 0.1702, 0.0], ["Si", 0.5052, 0.5026, 0.9997], ["Si", 0.669, 0.8333, 0.999], ["Si", 0.497, 0.9959, 0.9984], ["Si", 0.6664, 0.3328, 0.0017], ["Si", 0.8372, 0.6701, 0.9991], ["Si", 0.8324, 0.1649, 0.9995], ["C", 0.1662, 0.6663, 0.0144], ["C", 0.3336, 0.0009, 0.0138], ["C", 0.1683, 0.1689, 0.0147], ["C", 0.3361, 0.5011, 0.0135], ["C", 0.5001, 0.8315, 0.0136], ["C", 0.5019, 0.3353, 0.0152], ["C", 0.67, 0.6679, 0.0144], ["C", 0.8347, 0.0009, 0.0144], ["C", 0.6655, 0.1645, 0.0136], ["C", 0.834, 0.5012, 0.0146], ["C", 0.0014, 0.8359, 0.0142], ["C", 0.0005, 0.3322, 0.014], ["Si", 0.1668, 0.6668, 0.0578], ["Si", 0.3334, 0.0001, 0.0575], ["Si", 0.1669, 0.1671, 0.0581], ["Si", 0.334, 0.5004, 0.0575], ["Si", 0.4999, 0.8327, 0.0573], ["Si", 0.5002, 0.3337, 0.0582], ["Si", 0.6673, 0.6668, 0.0577], ["Si", 0.8334, 0.0, 0.0579], ["Si", 0.666, 0.1656, 0.0576], ["Si", 0.8332, 0.5006, 0.0581], ["Si", 0.0, 0.8336, 0.0579], ["Si", 0.0, 0.3327, 0.0577], ["C", 0.1667, 0.5, 0.0723], ["C", 0.3333, 0.8333, 0.0723], ["C", 0.1667, 1.0, 0.0723], ["C", 0.3333, 0.3333, 0.0723], ["C", 0.5, 0.6667, 0.0723], ["C", 0.5, 0.1667, 0.0723], ["C", 0.6667, 0.5, 0.0723], ["C", 0.8333, 0.8333, 0.0723], ["C", 0.6667, 1.0, 0.0723], ["C", 0.8333, 0.3333, 0.0723], ["C", 0.0, 0.6667, 0.0723], ["C", 0.0, 0.1667, 0.0723], ["Si", 0.1667, 0.5, 0.1159], ["Si", 0.3333, 0.8333, 0.1159], ["Si", 0.1667, 1.0, 0.1159], ["Si", 0.3333, 0.3333, 0.1159], ["Si", 0.5, 0.6667, 0.1159], ["Si", 0.5, 0.1667, 0.1159], ["Si", 0.6667, 0.5, 0.1159], ["Si", 0.8333, 0.8333, 0.1159], ["Si", 0.6667, 1.0, 0.1159], ["Si", 0.8333, 0.3333, 0.1159], ["Si", 0.0, 0.6667, 0.1159], ["Si", 0.0, 0.1667, 0.1159], ["C", 0.1667, 0.6667, 0.1304], ["C", 0.3333, 0.0, 0.1304], ["C", 0.1667, 0.1667, 0.1304], ["C", 0.3333, 0.5, 0.1304], ["C", 0.5, 0.8333, 0.1304], ["C", 0.5, 0.3333, 0.1304], ["C", 0.6667, 0.6667, 0.1304], ["C", 0.8333, 0.0, 0.1304], ["C", 0.6667, 0.1667, 0.1304], ["C", 0.8333, 0.5, 0.1304], ["C", 0.0, 0.8333, 0.1304], ["C", 0.0, 0.3333, 0.1304], ["Si", 0.1667, 0.6667, 0.1739], ["Si", 0.3333, 0.0, 0.1739], ["Si", 0.1667, 0.1667, 0.1739], ["Si", 0.3333, 0.5, 0.1739], ["Si", 0.5, 0.8333, 0.1739], ["Si", 0.5, 0.3333, 0.1739], ["Si", 0.6667, 0.6667, 0.1739], ["Si", 0.8333, 0.0, 0.1739], ["Si", 0.6667, 0.1667, 0.1739], ["Si", 0.8333, 0.5, 0.1739], ["Si", 0.0, 0.8333, 0.1739], ["Si", 0.0, 0.3333, 0.1739], ["C", 1.0, 0.5, 0.1882], ["C", 0.1667, 0.8333, 0.1882], ["C", 0.0, 0.0, 0.1882], ["C", 0.1667, 0.3333, 0.1882], ["C", 0.3333, 0.6667, 0.1882], ["C", 0.3333, 0.1667, 0.1882], ["C", 0.5, 0.5, 0.1882], ["C", 0.6667, 0.8333, 0.1882], ["C", 0.5, 1.0, 0.1882], ["C", 0.6667, 0.3333, 0.1882], ["C", 0.8333, 0.6667, 0.1882], ["C", 0.8333, 0.1667, 0.1882], ["Si", 1.0, 0.5, 0.2318], ["Si", 0.1667, 0.8333, 0.2318], ["Si", 0.0, 0.0, 0.2318], ["Si", 0.1667, 0.3333, 0.2318], ["Si", 0.3333, 0.6667, 0.2318], ["Si", 0.3333, 0.1667, 0.2318], ["Si", 0.5, 0.5, 0.2318], ["Si", 0.6667, 0.8333, 0.2318], ["Si", 0.5, 1.0, 0.2318], ["Si", 0.6667, 0.3333, 0.2318], ["Si", 0.8333, 0.6667, 0.2318], ["Si", 0.8333, 0.1667, 0.2318], ["C", 0.1667, 0.6667, 0.2463], ["C", 0.3333, 0.0, 0.2463], ["C", 0.1667, 0.1667, 0.2463], ["C", 0.3333, 0.5, 0.2463], ["C", 0.5, 0.8333, 0.2463], ["C", 0.5, 0.3333, 0.2463], ["C", 0.6667, 0.6667, 0.2463], ["C", 0.8333, 0.0, 0.2463], ["C", 0.6667, 0.1667, 0.2463], ["C", 0.8333, 0.5, 0.2463], ["C", 0.0, 0.8333, 0.2463], ["C", 0.0, 0.3333, 0.2463], ["H", 0.1667, 0.6667, 0.271], ["H", 0.3333, 0.0, 0.271], ["H", 0.1667, 0.1667, 0.271], ["H", 0.3333, 0.5, 0.271], ["H", 0.5, 0.8333, 0.271], ["H", 0.5, 0.3333, 0.271], ["H", 0.6667, 0.6667, 0.271], ["H", 0.8333, 0.0, 0.271], ["H", 0.6667, 0.1667, 0.271], ["H", 0.8333, 0.5, 0.271], ["H", 0.0, 0.8333, 0.271], ["H", 0.0, 0.3333, 0.271], ["Ti", 0.1203, 0.1269, 0.6965], ["O", 0.8132, 0.657, 0.6682], ["O", 0.4108, 0.3932, 0.8443], ["O", 0.1643, 0.8142, 0.6691], ["O", 0.8261, 0.1526, 0.9617], ["Ti", 0.4857, 0.3105, 0.6968], ["Ti", 0.4211, 0.4995, 0.8794], ["N", 0.8505, 0.6748, 0.9584], ["O", 0.2614, 0.504, 0.8817], ["O", 0.0786, 0.5404, 0.8438], ["O", 0.6727, 0.4972, 0.9159], ["O", 0.8517, 0.856, 0.9122], ["Ti", 0.8595, 0.0417, 0.932], ["O", 0.3623, 0.3377, 0.9085], ["O", 0.0039, 0.1973, 0.7179], ["O", 0.2912, 0.2492, 0.7229], ["Ti", 0.0465, 0.6498, 0.773], ["O", 0.7876, 0.2954, 0.8431], ["O", 0.4389, 0.9514, 0.8344], ["O", 0.6891, 0.983, 0.8276], ["O", 0.1714, 0.7817, 0.8037], ["O", 0.5956, 0.4662, 0.7249], ["Ti", 0.6902, 0.6957, 0.9359], ["Ti", 0.8813, 0.86, 0.7583], ["N", 0.2562, 0.0588, 0.8259], ["Ti", 0.0013, 0.3569, 0.6988], ["O", 0.4774, 0.6455, 0.7207], ["O", 0.7182, 0.0208, 0.9033], ["O", 0.1715, 0.336, 0.9618], ["O", 0.9561, 0.7723, 0.7809], ["O", 0.3465, 0.798, 0.7214], ["Ti", 0.4955, 0.3292, 0.938], ["Ti", 0.6203, 0.1311, 0.8234], ["Ti", 0.5326, 0.8589, 0.6968], ["O", 0.0585, 0.9943, 0.7269], ["Ti", 0.4037, 0.2344, 0.8164], ["O", 0.1649, 0.3352, 0.6693], ["Ti", 0.6634, 0.1769, 0.6937], ["N", 0.1613, 0.018, 0.9113], ["O", 0.6747, 0.0071, 0.7239], ["Ho", 0.2765, 0.4538, 0.8138], ["N", 0.5305, 0.9954, 0.6709], ["Ho", 0.6981, 0.4036, 0.8735], ["N", 0.7085, 0.8001, 0.7808], ["N", 0.3461, 0.1994, 0.9611], ["Ho", 0.0954, 0.4362, 0.9255], ["N", 0.6854, 0.8307, 0.9599], ["O", 0.2908, 0.2846, 0.7872], ["Ho", 0.3357, 0.0489, 0.876], ["Ho", 0.6773, 0.3424, 0.7595], ["Ho", 0.0258, 0.8455, 0.8302], ["N", 0.6326, 0.3078, 0.67], ["Ti", 0.5695, 0.0515, 0.922], ["O", 0.5378, 0.1951, 0.7216], ["Ti", 0.1994, 0.1375, 0.7578], ["O", 0.8679, 0.628, 0.8569], ["N", 0.4789, 0.9733, 0.9591], ["O", 0.9829, 0.4873, 0.9631], ["N", 0.481, 0.6878, 0.8389], ["Ho", 0.7132, 0.8634, 0.8694], ["O", 0.4239, 0.8342, 0.7789], ["Ti", 0.1834, 0.1887, 0.9304], ["Ti", 0.836, 0.1473, 0.7454], ["Ti", 0.341, 0.9521, 0.7953], ["O", 0.5407, 0.2073, 0.9094], ["Ti", 0.1762, 0.6904, 0.6968], ["O", 0.8405, 0.2051, 0.6685], ["O", 0.0627, 0.672, 0.732], ["N", 0.0216, 0.1903, 0.914], ["O", 0.5708, 0.6648, 0.8981], ["N", 0.4908, 0.484, 0.6713], ["Ti", 0.5534, 0.8024, 0.8042], ["O", 0.2664, 0.0194, 0.7635], ["N", 0.8362, 0.3032, 0.725], ["O", 0.6165, 0.4852, 0.7847], ["O", 0.0149, 0.0158, 0.962], ["N", 0.8966, 0.4597, 0.9039], ["O", 0.1521, 0.816, 0.8662], ["O", 0.9072, 0.956, 0.8398], ["Ti", 0.0332, 0.8781, 0.9363], ["N", 0.1626, 0.8345, 0.9597], ["Ti", 0.0176, 0.6143, 0.8749], ["O", 0.0204, 0.5095, 0.6696], ["Ti", 0.3022, 0.8061, 0.9385], ["O", 0.5276, 0.5085, 0.9618], ["N", 0.7995, 0.1895, 0.7872], ["Ti", 0.8992, 0.0896, 0.8112], ["O", 0.0031, 0.0092, 0.6669], ["O", 0.5263, 0.2214, 0.849], ["N", 0.3358, 0.6733, 0.6695], ["O", 0.4307, 0.5949, 0.7776], ["N", 0.6502, 0.8036, 0.6718], ["Ho", 0.3192, 0.739, 0.8631], ["Ti", 0.3234, 0.6511, 0.7505], ["O", 0.6672, 0.339, 0.9632], ["Ti", 0.5989, 0.603, 0.7593], ["N", 0.1831, 0.5068, 0.7178], ["Ti", 0.334, 0.5219, 0.69], ["O", 0.976, 0.0659, 0.7733], ["O", 0.8903, 0.4839, 0.7858], ["N", 0.4186, 0.9105, 0.9005], ["O", 0.3122, 0.66, 0.9612], ["N", 0.0381, 0.2745, 0.8216], ["O", 0.1721, 0.5608, 0.779], ["Ti", 0.8252, 0.495, 0.9407], ["O", 0.7683, 0.7275, 0.7292], ["Ti", 0.9375, 0.3728, 0.8159], ["Ti", 0.6693, 0.6519, 0.6911], ["O", 0.1731, 0.6619, 0.9076], ["O", 0.3139, 0.1718, 0.6696], ["N", 0.519, 0.1645, 0.7925]]}, "definitions": "The barrier for holes is the channel's valence edge less the insulator's, and that for electrons is the insulator's conduction edge less the channel's. By our own rule, the glass's valence edge passes over one filled level for every 20 anions, which in oxides usually puts it 0.2 to 0.7 eV under the highest, and with nitrogen can put it further. Its conduction edge passes over up to as many empty levels that are spread over fewer than ten atoms.", "run_times": ["r²SCAN and HSE06 on the channel's crystal in our DFT code (8 atoms): 8 s on 16 vCPUs (Intel Xeon).", "melt, quench and vibrations of the glass with PET-MAD, 6 runs (106 atoms): 894 to 1,368 s each on 4 vCPUs (AMD EPYC, Intel Xeon).", "r²SCAN relaxation of the glass in our DFT code, 6 runs (106 atoms): 441 to 1,061 s each on 16 vCPUs (AMD EPYC, Intel Xeon).", "levels of the glass in our DFT code, once with HSE06 and twice with dielectric-dependent PBE0, 6 runs (106 atoms): 370 to 602 s each on 16 vCPUs (AMD EPYC, Intel Xeon).", "melt and quench of the insulator on the channel with PET-MAD, 10 runs (279 atoms): 581 to 1,340 s each on 16 vCPUs (AMD EPYC, Intel Xeon).", "r²SCAN relaxation of the stack in our DFT code, 10 runs (375 atoms): 239 to 517 s each on 16 vCPUs (AMD EPYC, Intel Xeon)."]}